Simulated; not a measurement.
{"formula": "HfAl3", "space_group": "Pm-3m", "property": "surface energy and work function", "of": {"face": "(1 0 0)", "terminations": ["HfAl, with 2 Al at 2.03 Å beneath it as cut", "2 Al, with HfAl at 2.03 Å beneath it as cut"]}, "method": {"name": "r²SCAN on a slab", "program": "dft", "known_error": "In our r²SCAN tests, work functions were 0.2 eV too low on average and up to 0.7 (37 faces of 16 crystals), and five elements' mean surface energies within 21% of measurement; compounds' are untested."}, "notes": ["The surface stress is rough: in our test on one face of a metal, it went from 0.8 to 1.9 N/m with the mesh and the thickness.", "The cut breaks 24.2 Al–Al (2.87 Å) and 24.2 Hf–Al (2.87 Å) bonds per nm², for the two new faces together.", "The slab's two sides differ, so its energy and stress are their means, and any pair of numbers is in the order of the terminations.", "The slab is bare and stoichiometric. A learned potential (PET-OMat) chose its cut and starting positions, from which r²SCAN relaxed it, with its middle held. A reconstruction may have been missed, and no other thickness was tried.", "The values leave out spin–orbit coupling."], "caution": "The crystal's structure or ground state is in some doubt; see the notes after the results.", "structure": {"cell": {"a": 4.062}, "sites": [["Hf", "1a", 0, 0, 0], ["Al", "3c", 0, 0.5, 0.5]], "relaxed_in": "r²SCAN", "starting_structure": "a calculated one from the Open Quantum Materials Database", "slab": {"atoms": 16, "thickness_A": 16.2, "surface_cell": {"a": 4.06, "b": 4.06, "gamma": 90.0}}}, "values": {"mean_surface_energy_J_per_m2": 1.57, "work_function_eV": [4.11, 4.28], "mean_tensile_surface_stress_averaged_over_directions_N_per_m": 2.4, "outer_atoms_move_out_from_slab_middle_A": [{"Hf": -0.1, "Al": 0.11}, {"Al": 0.04}]}, "ground_state": {"method": "r²SCAN", "program": "dft", "energy_above_hull_meV_per_atom": 30, "magnetic_order": "none"}, "notes_on_the_results": {"notes": ["The remaining notes are on the crystal's structure and ground state.", "The crystal lies 30 meV per atom above another structure of this formula, one from the Materials Project in space group I4/mmm."]}, "run_times": {"this_property": ["The learned potential PET-OMat, first guess at the structure, which DFT may not use (4 atoms): 10 s on 4 vCPUs (AMD EPYC).", "The learned potential PET-OMat, screening and relaxations of candidate slabs, 3 runs (at most 112 atoms): from 30 s (1 face) to 65 s (8 faces) on 16 vCPUs, summing to 2.2 min.", "r²SCAN relaxation in a fixed cell (28 atoms, 49 k-points, cell with vacuum, 5 steps): 52 s on 4 vCPUs (Intel Xeon Platinum 8259CL).", "r²SCAN single point, 2 runs: 17 s (4 atoms, 2,800 k-points) and 29 s (28 atoms, 100 k-points, cell with vacuum) on 4 vCPUs (Intel Xeon).", "r²SCAN relaxation in a fixed cell, 4 runs (cell with vacuum): from 16 s (16 atoms, 81 k-points, 4 steps) to 47 s (40 atoms, 35 k-points, 5 steps) on 16 vCPUs, summing to 2.0 min.", "r²SCAN single point, 4 runs: from 16 s (4 atoms, 3,136 k-points) to 58 s (16 atoms, 196 k-points, cell with vacuum) on 4 vCPUs (Intel Xeon), summing to 2.8 min.", "r²SCAN single point, 3 runs (cell with vacuum): from 31 s to 80 s (both of those: 40 atoms, 70 k-points) on 16 vCPUs, summing to 2.4 min.", "Together these used 2.1 vCPU-hours.", "These runs were for 5 cuts of its faces together."]}}